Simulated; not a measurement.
{"formula": "Zr2Rh", "space_group": "I4/mcm", "property": "orbital make-up of the electronic states", "method": {"name": "r²SCAN, with Löwdin's projections of the states", "program": "our DFT code", "known_error": "In our tests on 61 crystals, our DFT code and VASP agreed within 0.05 eV on a centre and 1 point on a share nine times in ten, but another choice of orbitals often changes a share by 10 to 60% of itself, and typically moves a centre by 0.1 eV, or by 0.3 for an early metal's d and 0.7 for a metal's p."}, "notes": ["Our DFT code projects the states on free atoms' orbitals, made orthogonal by Löwdin's method, and our own script averages over energy, so counts and shares are approximate.", "A shell's centre is the mean energy of the middle 80% of its filled states, over all its element's atoms, and its marks are the means around their 10% and 90% points. Its count includes its share of the bonds, so a formally empty shell has one too.", "Energies are from the Fermi level, and states are counted down to −12 eV, or −17 for Zr 4d. A shell may have gaps between its marks, so its centre is a mean and needn't be a level. Weight in a distant band can pull a mark far out, and the centre too.", "Densities of states are of both spins, and are converged to about 5%, except beside narrow peaks and in dips. Those at the Fermi level are averaged over about 0.1 eV, so beside a steep edge they take in its tail.", "The rest of the states lies in shells that aren't named, such as most elements' outer s, or in no orbital, as between the atoms. Most metals' empty p shells aren't projected on, so their neighbours' counts and shares take in part of that weight.", "The remaining notes are on the crystal's structure and ground state.", "A real form can lie above another if it is made at high pressure or temperature. DFT can also misrank two forms, as r²SCAN puts rutile above anatase, and hcp Co above bcc."], "structure": {"cell": {"a": 6.487, "c": 5.668}, "sites": [["Zr", "8h", 0.1675, 0.6675, 0], ["Rh", "4a", 0, 0, 0.25]], "relaxed_in": "r²SCAN", "starting_structure": "a calculated one from the Materials Project"}, "values": {"filled_shells": {"Zr 4d": {"electrons_per_atom": 3.0, "centre_eV": -1.74, "lower_mark_eV": -3.9, "upper_mark_eV": -0.2}, "Rh 4d": {"electrons_per_atom": 8.3, "centre_eV": -3.14, "lower_mark_eV": -4.2, "upper_mark_eV": -1.6}}, "states_at_the_fermi_level_per_eV_per_atom": 1.35, "mean_states_per_eV_per_atom_in_ranges_from_the_fermi_level": {"−1.5 to 0 eV": 0.92, "−0.3 to 0 eV": 1.32, "0 to 0.3 eV": 1.15, "0 to 1.5 eV": 0.97}, "shares_at_the_fermi_level_percent": {"Zr 4d": 75, "Rh 4d": 12, "the rest": 12}, "states_at_the_fermi_level_per_eV_per_atom_of_its_element": {"Zr 4d": 1.52, "Rh 4d": 0.5}}, "ground_state": {"method": "r²SCAN", "program": "our DFT code", "energy_above_hull_meV_per_atom": 7, "magnetic_order": "none"}, "notes_on_the_results": {"notes": ["Within 1.5 eV of the Fermi level the density of states, per eV and atom and averaged over about 0.1 eV, is highest (1.41) at −0.30 eV. It stays above half of that from −0.83 to +0.38 eV. Within 1.5 eV of the Fermi level it is lowest (0.51) at −1.05 eV.", "The remaining notes are on the crystal's structure and ground state.", "The crystal lies 7 meV per atom above another structure of this formula, one built by analogy with a form of Ti₂Rh, in space group I4/mmm."]}, "run_times": {"this_property": ["Our DFT code, r²SCAN single point with density of states (6 atoms, 8×8×8 k-mesh, 15×15×15 k-mesh for the density of states): 18 s on 4 vCPUs (AMD EPYC)."]}}